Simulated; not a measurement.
{"formula": "FeBPO4(OH)2", "space_group": "P3_221", "property": "band gap", "method": {"name": "HSE06, without phonons or spin–orbit coupling", "program": "dft", "known_error": "In our tests on 44 magnetic insulators of 3d metals, HSE06 missed the measured gap, mostly an edge of absorption, by 0.7 eV on average, and was usually too wide."}, "notes": ["The least direct gap is taken within one spin.", "HSE06's band edges were sought on its k-mesh, at points where the ground state's bands lie at or near their edges, and where its own levels pointed to a narrower gap. So a place that symmetry doesn't fix is usually taken from those bands, and is only rough.", "Excitations within a partly filled d shell can absorb light far below this gap.", "Coordinates of k are in the reciprocal axes of the conventional cell.", "The remaining notes are on the crystal's structure and ground state.", "r²SCAN+U can choose the wrong magnetic order, or give one to a crystal that really has none."], "caution": "The crystal's structure or ground state is in some doubt; see the notes after the results.", "structure": {"cell": {"a": 7.461, "c": 12.905}, "sites": [["Fe", "3a", 0.1298, 0, "2/3"], ["Fe", "3b", 0.2472, 0, "1/6"], ["H", "6c", 0.0213, 0.6219, 0.7275], ["H", "6c", 0.2832, 0.5872, 0.9249], ["B", "6c", 0.246, 0.5531, 0.4596], ["P", "6c", 0.0822, 0.328, 0.0982], ["O", "6c", 0.0229, 0.224, 0.665], ["O", "6c", 0.0518, 0.4606, 0.5176], ["O", "6c", 0.0769, 0.8678, 0.5113], ["O", "6c", 0.1534, 0.7486, 0.7219], ["O", "6c", 0.2066, 0.5735, 0.8614], ["O", "6c", 0.2462, 0.719, 0.3949]], "relaxed_in": "r²SCAN+U (U = 2.5 eV on Fe)", "starting_structure": "a measured one from the Crystallography Open Database"}, "values": {"band_gap_eV": 3.98, "gap_type": "indirect", "valence_top_at": "H", "conduction_bottom_at": "Γ", "least_direct_gap_eV": 4.02, "least_direct_gap_at": "near k = (0, 0, 0.25)", "sizes_of_the_largest_moments_within_atomic_spheres_μB": {"Fe": 3.53}}, "ground_state": {"method": "r²SCAN+U", "program": "dft", "energy_above_hull_meV_per_atom": 0, "band_gap_eV": 3.25, "magnetic_order": "ferromagnetic", "kind_of_order_is_decided_in_this_method": false}, "notes_on_the_results": {"notes": ["Both edges belong to the minority spin.", "The remaining notes are on the crystal's structure and ground state.", "The magnetic order is undecided, since the lowest states are too close to rank with confidence."]}, "run_times": {"this_property": ["HSE06 single point with band energies (66 atoms, 9 k-points, bands at 5 k-points, spin-polarised): 2.6 min on 32 vCPUs (AMD EPYC)."]}}